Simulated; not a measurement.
{"formula": "Zr2Ni2As3", "space_group": "C2/m", "property": "orbital make-up of the electronic states", "method": {"name": "r²SCAN, with Löwdin's projections of the states", "program": "our DFT code", "known_error": "In our tests on 61 crystals, our DFT code and VASP agreed within 0.05 eV on a centre and 1 point on a share nine times in ten, but another choice of orbitals often changes a share by 10 to 60% of itself, and typically moves a centre by 0.1 eV, or by 0.3 for an early metal's d and 0.7 for a metal's p."}, "notes": ["Our DFT code projects the states on free atoms' orbitals, made orthogonal by Löwdin's method, and our own script averages over energy, so counts and shares are approximate.", "A shell's centre is the mean energy of the middle 80% of its filled states, over all its element's atoms, and its marks are the means around their 10% and 90% points. Its count includes its share of the bonds, so a formally empty shell has one too.", "Energies are from the Fermi level, and states are counted down to −12 eV, or −17 for Zr 4d, As 4s and As 4p. A shell may have gaps between its marks, so its centre is a mean and needn't be a level. Weight in a distant band can pull a mark far out, and the centre too.", "Densities of states are of both spins, and are converged to about 5%, except beside narrow peaks and in dips. Those at the Fermi level are averaged over about 0.1 eV, so beside a steep edge they take in its tail.", "The rest of the states lies in shells that aren't named, such as most elements' outer s, or in no orbital, as between the atoms. Most metals' empty p shells aren't projected on, so their neighbours' counts and shares take in part of that weight."], "structure": {"cell": {"a": 13.812, "b": 3.777, "c": 10.681, "beta": 122.97}, "sites": [["Zr", "4i", 0.0905, 0, 0.4399], ["Zr", "4i", 0.241, 0, 0.8485], ["Ni", "4i", 0.0953, 0, 0.1748], ["Ni", "4i", 0.4507, 0, 0.1857], ["As", "4i", 0.1054, 0, 0.9651], ["As", "4i", 0.3321, 0, 0.6753], ["As", "4i", 0.398, 0, 0.3572]], "relaxed_in": "r²SCAN", "starting_structure": "a calculated one from the Alexandria database"}, "values": {"filled_shells": {"Zr 4d": {"electrons_per_atom": 3.1, "centre_eV": -2.87, "lower_mark_eV": null, "upper_mark_eV": -0.5}, "Ni 3d": {"electrons_per_atom": 8.9, "centre_eV": -2.12, "lower_mark_eV": -4.0, "upper_mark_eV": -0.8}, "As 4s": {"electrons_per_atom": 1.6, "centre_eV": -11.93, "lower_mark_eV": -12.9, "upper_mark_eV": -8.8}, "As 4p": {"electrons_per_atom": 3.8, "centre_eV": -4.14, "lower_mark_eV": -6.0, "upper_mark_eV": -1.4}}, "states_at_the_fermi_level_per_eV_per_atom": 0.45, "mean_states_per_eV_per_atom_in_ranges_from_the_fermi_level": {"−1.5 to 0 eV": 0.76, "−0.3 to 0 eV": 0.49, "0 to 0.3 eV": 0.38, "0 to 1.5 eV": 0.42}, "shares_at_the_fermi_level_percent": {"Ni 3d": 40, "Zr 4d": 30, "As 4p": 25, "As 4s": 1, "the rest": 4}, "states_at_the_fermi_level_per_eV_per_atom_of_its_element": {"Zr 4d": 0.46, "Ni 3d": 0.63, "As 4s": 0.015, "As 4p": 0.26}}, "ground_state": {"method": "r²SCAN", "program": "our DFT code", "energy_above_hull_meV_per_atom": 37, "magnetic_order": "none"}, "notes_on_the_results": {"notes": ["Part of Zr 4d lies far down, among the s bands, which pull its lower mark down to −8.0 eV, so that isn't given as a value.", "Within 1.5 eV of the Fermi level the density of states, per eV and atom and averaged over about 0.1 eV, is highest (1.38) at the lower end of that range. Within 1.5 eV of the Fermi level it is lowest (0.22) at +0.30 eV."]}, "run_times": {"this_property": ["Our DFT code, r²SCAN single point with density of states (14 atoms, 10×10×10 k-mesh, 19×19×19 k-mesh for the density of states): 5.1 min on 16 vCPUs (AMD EPYC)."]}}